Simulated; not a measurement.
{"formula": "GaAlN2", "space_group": "Pmc2_1", "property": "shifts of the vibrations at Γ with pressure", "method": {"name": "harmonic modes at Γ, from force constants by perturbation theory in r²SCAN, in cells with 2% less and more volume, with the shape and atoms relaxed", "program": "The DFT code, with our own scripts for the modes and their slopes", "known_error": "In our tests on 14 insulators without moments, half of 62 measured slopes, all under 10 cm⁻¹ per GPa, were met within 0.4, and nine in ten within 1.1."}, "notes": ["A Grüneisen parameter is −d ln ν/d ln V, and a slope is that times the frequency over the bulk modulus, both at zero pressure and 0 K.", "In our tests, two codes' Grüneisen parameters differed by up to 0.15 for lines above 170 cm⁻¹, and mostly by up to 0.4 for those from 90 to 150, and none under 90 was compared. For a line near 90 cm⁻¹ that pressure softens fast, they were −5.9 and −4.4.", "Polar modes are taken at their transverse frequencies.", "The remaining notes are on the crystal's structure and ground state.", "The gap in r²SCAN is typically 20 to 30% too narrow, by our tests."], "structure": {"cell": {"a": 3.145, "b": 5.438, "c": 5.093}, "sites": [["Ga", "2a", 0, 0.1683, 0], ["Al", "2b", 0.5, 0.3342, 0.4995], ["N", "2a", 0, 0.1734, 0.385], ["N", "2b", 0.5, 0.3404, 0.8712]], "relaxed_in": "r²SCAN", "starting_structure": "an ordered model of a disordered alloy, made by putting other elements into a structure from the Materials Project or the Crystallography Open Database and relaxing it with the learned potential PET-OMat"}, "values": {"highest_mode_slope_cm-1_per_GPa": 4.4, "highest_mode_gruneisen_parameter": 1.24, "least_gruneisen_parameter_of_modes_from_50_cm-1": -0.28, "modes": [{"frequency_cm-1": 147, "symmetry": "A2", "allowed_in": "Raman", "gruneisen_parameter": -0.2, "slope_cm-1_per_GPa": -0.2, "kinetic_energy_and_motion": "Ga 89%"}, {"frequency_cm-1": 174, "symmetry": "A1", "allowed_in": "Raman and infrared", "gruneisen_parameter": -0.08, "slope_cm-1_per_GPa": -0.1, "kinetic_energy_and_motion": "Ga 72%"}, {"frequency_cm-1": 219, "symmetry": "B2", "allowed_in": "Raman and infrared", "gruneisen_parameter": 0.57, "slope_cm-1_per_GPa": 0.6, "kinetic_energy_and_motion": "Ga 80%"}, {"frequency_cm-1": 228, "symmetry": "A2", "allowed_in": "Raman", "gruneisen_parameter": -0.28, "slope_cm-1_per_GPa": -0.3, "kinetic_energy_and_motion": "Al 69%, N 30%"}, {"frequency_cm-1": 266, "symmetry": "B1", "allowed_in": "Raman and infrared", "gruneisen_parameter": 0.23, "slope_cm-1_per_GPa": 0.3, "kinetic_energy_and_motion": "Al 47%, Ga 36%, N 18%"}, {"frequency_cm-1": 315, "symmetry": "A1", "allowed_in": "Raman and infrared", "gruneisen_parameter": 0.79, "slope_cm-1_per_GPa": 1.2, "kinetic_energy_and_motion": "Al 47%, Ga 38%, N 15%"}, {"frequency_cm-1": 397, "symmetry": "B2", "allowed_in": "Raman and infrared", "gruneisen_parameter": 0.8, "slope_cm-1_per_GPa": 1.6, "kinetic_energy_and_motion": "Al 41%, Ga 39%, N 20%"}, {"frequency_cm-1": 431, "symmetry": "A1", "allowed_in": "Raman and infrared", "gruneisen_parameter": 1.11, "slope_cm-1_per_GPa": 2.3, "kinetic_energy_and_motion": "Al 53%, Ga 27%, N 19%"}, {"frequency_cm-1": 471, "symmetry": "B2", "allowed_in": "Raman and infrared", "gruneisen_parameter": 0.97, "slope_cm-1_per_GPa": 2.2, "kinetic_energy_and_motion": "Al 64%, Ga 20%, N 16%"}, {"frequency_cm-1": 567, "symmetry": "A2", "allowed_in": "Raman", "gruneisen_parameter": 1.56, "slope_cm-1_per_GPa": 4.3, "kinetic_energy_and_motion": "N 89%; stretches Ga–N"}, {"frequency_cm-1": 581, "symmetry": "A1", "allowed_in": "Raman and infrared", "gruneisen_parameter": 1.36, "slope_cm-1_per_GPa": 3.9, "kinetic_energy_and_motion": "N 76%, Al 19%; stretches Ga–N"}, {"frequency_cm-1": 588, "symmetry": "B1", "allowed_in": "Raman and infrared", "gruneisen_parameter": 1.39, "slope_cm-1_per_GPa": 4.0, "kinetic_energy_and_motion": "N 87%; stretches Ga–N"}, {"frequency_cm-1": 597, "symmetry": "B2", "allowed_in": "Raman and infrared", "gruneisen_parameter": 1.38, "slope_cm-1_per_GPa": 4.0, "kinetic_energy_and_motion": "N 80%, Al 16%; stretches Ga–N"}, {"frequency_cm-1": 616, "symmetry": "A1", "allowed_in": "Raman and infrared", "gruneisen_parameter": 1.56, "slope_cm-1_per_GPa": 4.7, "kinetic_energy_and_motion": "N 74%, Al 24%; stretches Al–N and Ga–N"}, {"frequency_cm-1": 647, "symmetry": "B2", "allowed_in": "Raman and infrared", "gruneisen_parameter": 1.44, "slope_cm-1_per_GPa": 4.6, "kinetic_energy_and_motion": "N 69%, Al 31%; stretches Al–N"}, {"frequency_cm-1": 669, "symmetry": "A2", "allowed_in": "Raman", "gruneisen_parameter": 1.6, "slope_cm-1_per_GPa": 5.2, "kinetic_energy_and_motion": "N 70%, Al 30%; stretches Al–N"}, {"frequency_cm-1": 678, "symmetry": "A1", "allowed_in": "Raman and infrared", "gruneisen_parameter": 1.38, "slope_cm-1_per_GPa": 4.6, "kinetic_energy_and_motion": "N 86%; stretches Al–N"}, {"frequency_cm-1": 680, "symmetry": "B1", "allowed_in": "Raman and infrared", "gruneisen_parameter": 1.58, "slope_cm-1_per_GPa": 5.2, "kinetic_energy_and_motion": "N 73%, Al 27%; stretches Al–N"}, {"frequency_cm-1": 711, "symmetry": "B2", "allowed_in": "Raman and infrared", "gruneisen_parameter": 1.34, "slope_cm-1_per_GPa": 4.7, "kinetic_energy_and_motion": "N 90%; stretches Ga–N and Al–N"}, {"frequency_cm-1": 724, "symmetry": "B2", "allowed_in": "Raman and infrared", "gruneisen_parameter": 1.18, "slope_cm-1_per_GPa": 4.2, "kinetic_energy_and_motion": "N 96%; stretches Al–N"}, {"frequency_cm-1": 732, "symmetry": "A1", "allowed_in": "Raman and infrared", "gruneisen_parameter": 1.24, "slope_cm-1_per_GPa": 4.4, "kinetic_energy_and_motion": "N 93%; stretches Al–N"}], "bulk_modulus_GPa": 204, "percent_change_of_axes_for_1_percent_of_volume": {"a": 0.33, "b": 0.33, "c": 0.34}}, "ground_state": {"method": "r²SCAN", "program": "dft", "energy_above_hull_meV_per_atom": 3, "magnetic_order": "none"}, "notes_on_the_results": {"notes": ["A separate calculation of its harmonic spectrum, by frozen waves, found no imaginary mode at its own wavevectors."]}, "run_times": {"this_property": ["r²SCAN relaxation in a fixed cell, 6 runs (8 atoms, 450 k-points): from 6 s (1 step) to 11 s (5 steps) on 16 vCPUs (AMD EPYC), summing to 50 s.", "r²SCAN DFPT Γ-point phonons with their ground state, 3 runs (8 atoms, 108 k-points): 7 to 9 s each on 16 vCPUs (AMD EPYC), summing to 24 s.", "Together these used 20 vCPU-minutes."]}}